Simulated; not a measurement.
{"formula": "Y3CoC4", "space_group": "P-1", "property": "electric field gradients and quadrupole couplings", "method": {"name": "r²SCAN", "program": "dft", "known_error": "In our tests on 74 crystals, 83 quadrupole couplings of various elements lay typically 10% from the measured ones, and within 25% four times in five, though small ones can be far off."}, "notes": ["The gradients are for atoms at rest. Vzz is the tensor's principal value of largest size. A coupling is the size of eQVzz/h, for the isotope's tabulated quadrupole moment Q (Stone, IAEA, INDC(NDS)-0833, 2021). A site's number counts its element's sites in the structure's order.", "The remaining notes are on the crystal's structure and ground state.", "The crystal's structure is within 0.1 Å of space group C2/m.", "r²SCAN puts the magnetic metals Cr, Fe and Co too low in energy beside many of their compounds, so one that has been made can seem unstable, most of all where that element is among its competing phases."], "caution": "Some of these results are doubtful; see the notes after them.", "structure": {"cell": {"a": 3.576, "b": 4.063, "c": 8.242, "alpha": 98.77, "beta": 102.33, "gamma": 90.09}, "sites": [["Y", "1a", 0, 0, 0], ["Y", "2i", 0.1783, 0.7092, 0.3555], ["Co", "1e", 0.5, 0.5, 0], ["C", "2i", 0.3276, 0.7804, 0.6575], ["C", "2i", 0.4034, 0.6664, 0.8068]], "relaxed_in": "r²SCAN", "starting_structure": "a calculated one from the Alexandria database"}, "values": {"sites": {"Y1": {"Vzz_1e21_V_per_m2": 22.1, "asymmetry": 0.15}, "Y2": {"Vzz_1e21_V_per_m2": -4.05, "asymmetry": 0.61}, "Co": {"Vzz_1e21_V_per_m2": -4.01, "asymmetry": 0.54, "Vzz_axis": "at 18° to its shortest bond (to C)", "isotope": "59Co", "quadrupole_coupling_size_MHz": 40.7, "highest_NQR_line_MHz": 8.46}, "C1": {"Vzz_1e21_V_per_m2": -3.15, "asymmetry": 0.22}, "C2": {"Vzz_1e21_V_per_m2": -3.77, "asymmetry": 0.03}}}, "ground_state": {"method": "r²SCAN", "program": "dft", "energy_above_hull_meV_per_atom": 93, "magnetic_order": "none"}, "notes_on_the_results": {"notes": ["By Löwdin's projections, Co's d orbitals hold 7.90 electrons, and dxy + dx²−y² − (dxz + dyz)/2 − dz² is +0.52, with z along the axis of Vzz. These counts move charge from anions to cations, so they compare only between sites with like neighbours, and to about 0.03 electron. A positive imbalance makes Vzz more positive, but uneven p orbitals, which aren't counted, often outweigh it.", "At Y1, Y2, C1 and C2, a coarser mesh of k-points may change the gradient by up to a quarter, or by 0.04 × 10²¹ V/m² where it is small."]}, "run_times": {"this_property": ["r²SCAN single point with electric field gradients, 2 runs (8 atoms): 25 s (1,680 k-points) and 56 s (3,672 k-points) on 16 vCPUs (AMD EPYC).", "r²SCAN single point (8 atoms, 770 k-points): 16 s on 16 vCPUs (AMD EPYC).", "Together these used 26 vCPU-minutes."]}}